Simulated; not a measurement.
{"formula": "Ba3Zr2TiO9", "space_group": "P-3m1", "property": "phonon spectrum", "method": {"name": "harmonic phonons by finite displacements in r²SCAN", "program": "The DFT code for the forces and phonopy 4.13 for the interpolation, with our own scripts for the force constants and sums", "known_error": "In our tests of r²SCAN on insulators without moments, the highest optical frequency at Γ, without any longitudinal shift, was typically 1.3% from the measured one (91 crystals) and the entropy at 298 K 1.2% (62), with nine in ten within about 6 and 4%, but one soft polar mode was 30% too low."}, "notes": ["The force constants are from frozen waves at 4 distinct wavevectors, on a superlattice that is at least 11 Å across.", "The LO–TO splitting is from Born charges and ε∞ found by perturbation theory with r²SCAN.", "The optical frequencies at Γ are without the shift of the longitudinal modes.", "The sums over the modes are given whether or not the crystal survives to each temperature, and leave out anharmonicity and thermal expansion.", "An instability between the calculated wavevectors could be missed, as could a weak one to a uniform strain.", "The Debye temperature is that of a Debye spectrum with the same mean frequency, and can lie far from the usual one, which rests on the sound waves.", "The dispersion's lines are in the reciprocal axes of the conventional cell, and run from Γ up to the wave that doubles the primitive cell. A point with * is interpolated, which is least sure for the lowest branches, and can make a real mode imaginary. At ζ = 0 the longitudinal modes have their shift for that direction.", "The remaining notes are on the crystal's structure and ground state.", "In a wide-gap oxide of Ti, V, Nb, Ta, Mo or W, the gap in r²SCAN is typically 0 to 15% below the measured edge of absorption, by our tests."], "values": {"has_imaginary_modes": false, "highest_frequency_cm-1": 793, "optical_frequencies_at_gamma_cm-1": [87, 102, 102, 102, 102, 102, 123, 123, 131, 148, 155, 155, 159, 163, 163, 167, 167, 170, 236, 236, 239, 277, 277, 280, 302, 313, 313, 362, 362, 382, 382, 420, 426, 449, 449, 477, 477, 480, 524, 524, 753, 783], "highest_longitudinal_frequency_at_gamma_cm-1": 786, "frequencies_at_zone_boundary_cm-1": {"A": [72, 72, 73, 73, 99, 104, 104, 104, 105, 114, 114, 116, 156, 156, 167, 167, 175, 192, 201, 220, 220, 229, 230, 230, 289, 289, 294, 294, 330, 335, 335, 391, 394, 394, 422, 448, 448, 456, 480, 480, 523, 523, 698, 723, 793], "M": [77, 87, 88, 91, 92, 95, 96, 100, 100, 133, 135, 161, 178, 185, 192, 199, 200, 211, 218, 222, 228, 234, 235, 278, 290, 296, 302, 304, 316, 319, 346, 378, 380, 417, 433, 436, 450, 469, 470, 476, 489, 527, 723, 734, 758], "L": [87, 90, 91, 91, 96, 96, 97, 102, 129, 131, 140, 159, 168, 179, 188, 190, 200, 201, 203, 208, 221, 239, 270, 276, 278, 286, 295, 296, 301, 342, 354, 356, 361, 430, 433, 452, 459, 460, 465, 466, 487, 529, 703, 738, 761]}, "dispersion_cm-1": {"(ζ, 0, 0)": {"ζ = 0": [0, 0, 0, 87, 102, 102, 102, 102, 105, 123, 131, 144, 148, 155, 159, 159, 163, 163, 167, 170, 236, 236, 239, 277, 277, 280, 302, 310, 313, 360, 362, 382, 382, 420, 426, 427, 449, 449, 477, 480, 512, 524, 686, 753, 783], "ζ = 1/4*": [56, 57, 88, 94, 96, 97, 100, 102, 104, 137, 146, 148, 158, 171, 177, 181, 184, 190, 200, 210, 216, 231, 250, 253, 259, 268, 306, 312, 325, 349, 363, 381, 381, 423, 425, 437, 447, 456, 475, 480, 498, 526, 700, 746, 772], "ζ = 1/2": [77, 87, 88, 91, 92, 95, 96, 100, 100, 133, 135, 161, 178, 185, 192, 199, 200, 211, 218, 222, 228, 234, 235, 278, 290, 296, 302, 304, 316, 319, 346, 378, 380, 417, 433, 436, 450, 469, 470, 476, 489, 527, 723, 734, 758]}, "(ζ, ζ, 0)": {"ζ = 0": [0, 0, 0, 87, 102, 102, 102, 102, 105, 123, 131, 144, 148, 155, 159, 159, 163, 163, 167, 170, 236, 236, 239, 277, 277, 280, 302, 310, 313, 360, 362, 382, 382, 420, 426, 427, 449, 449, 477, 480, 512, 524, 686, 753, 783], "ζ = 1/3*": [77, 85, 89, 89, 93, 93, 104, 104, 104, 142, 144, 144, 168, 169, 169, 221, 224, 224, 225, 228, 228, 257, 263, 263, 287, 287, 301, 319, 319, 331, 348, 348, 352, 434, 434, 434, 453, 466, 466, 481, 481, 523, 728, 745, 745], "ζ = 1/2": [77, 87, 88, 91, 92, 95, 96, 100, 100, 133, 135, 161, 178, 185, 192, 199, 200, 211, 218, 222, 228, 234, 235, 278, 290, 296, 302, 304, 316, 319, 346, 378, 380, 417, 433, 436, 450, 469, 470, 476, 489, 527, 723, 734, 758]}, "(0, 0, ζ)": {"ζ = 0": [0, 0, 0, 93, 102, 102, 102, 102, 102, 123, 123, 145, 148, 155, 155, 159, 163, 163, 167, 167, 236, 236, 239, 277, 277, 280, 299, 313, 313, 362, 362, 382, 382, 401, 420, 444, 449, 449, 477, 477, 524, 524, 680, 753, 786], "ζ = 1/4*": [44, 44, 76, 90, 90, 95, 110, 111, 111, 120, 123, 123, 140, 140, 146, 175, 175, 184, 184, 186, 235, 242, 251, 251, 260, 260, 319, 322, 322, 341, 341, 390, 390, 397, 418, 449, 449, 452, 478, 478, 524, 524, 686, 740, 790], "ζ = 1/2": [72, 72, 73, 73, 99, 104, 104, 104, 105, 114, 114, 116, 156, 156, 167, 167, 175, 192, 201, 220, 220, 229, 230, 230, 289, 289, 294, 294, 330, 335, 335, 391, 394, 394, 422, 448, 448, 456, 480, 480, 523, 523, 698, 723, 793]}}, "density_of_states": {"bin_width_cm-1": 40, "percent_of_modes": [0, 3, 17, 7, 10, 11, 7, 8, 5, 4, 5, 10, 2, 2, 0, 0, 0, 2, 3, 2]}, "mean_frequency_cm-1": 290, "mean_frequency_by_element_cm-1": {"Ba": 105, "Zr": 229, "Ti": 286, "O": 366}, "debye_temperature_of_the_mean_frequency_K": 557, "widest_gap_cm-1": 151, "branch_groups": [{"branches": 42, "range_cm-1": [0, 529], "kinetic_energy_percent": {"O": 57, "Ba": 21, "Zr": 14}}, {"branches": 3, "range_cm-1": [680, 793], "kinetic_energy_percent": {"O": 96}}], "zero_point_energy_meV_per_atom": 54.0, "vibrational_free_energy_meV_per_atom": {"50 K": 54, "100 K": 52, "200 K": 40, "298 K": 19, "600 K": -82, "1000 K": -273}, "vibrational_entropy_J_per_K_mol_atoms": {"50 K": 1.7, "100 K": 6.5, "200 K": 16.2, "298 K": 23.8, "600 K": 39.5, "1000 K": 51.8}, "isochoric_heat_capacity_J_per_K_mol_atoms": {"50 K": 4.1, "100 K": 10.2, "200 K": 17.5, "298 K": 20.7, "600 K": 23.7, "1000 K": 24.5}, "isochoric_specific_heat_at_298_K_J_per_g_K": 0.394, "mean_on_site_force_constant_N_per_m": {"Ba": 106, "Zr": 338, "Ti": 274, "O": 154}, "rms_displacement_along_one_axis_at_298_K_Å": {"Ba": 0.078, "Zr": 0.056, "Ti": 0.065, "O": 0.086}, "rms_displacement_along_one_axis_at_0_K_Å": {"Ba": 0.036, "Zr": 0.031, "Ti": 0.039, "O": 0.06}, "rms_displacement_by_axis_at_298_K_Å": {"Ba": {"c": 0.079, "perpendicular to c": 0.078}, "Zr": {"c": 0.055, "perpendicular to c": 0.056}, "Ti": {"c": 0.065, "perpendicular to c": 0.064}, "O": {"c": 0.086, "perpendicular to c": 0.086}}}, "structure": {"cell": {"a": 5.841, "c": 7.16}, "sites": [["Ba", "1a", 0, 0, 0], ["Ba", "2d", "1/3", "2/3", 0.3361], ["Zr", "2d", "1/3", "2/3", 0.8273], ["Ti", "1b", 0, 0, 0.5], ["O", "3e", 0.5, 0, 0], ["O", "6i", 0.1612, 0.8388, 0.6597]], "relaxed_in": "r²SCAN", "starting_structure": "a calculated one from the Alexandria database"}, "ground_state": {"method": "r²SCAN", "program": "dft", "energy_above_hull_meV_per_atom": 3, "magnetic_order": "none"}, "notes_on_the_results": {"notes": ["The zone's boundary is listed only where a wave doubles the cell. The softest mode there has 76% of its kinetic energy on Ba and 18% on Zr, and moves the atoms mostly perpendicular to c. Ba moves furthest."]}, "run_times": {"this_property": ["r²SCAN single point (15 atoms, 144 k-points): 14 s on 4 vCPUs (AMD EPYC).", "r²SCAN single point, 56 runs: from 12 s (15 atoms, 144 k-points) to 30 s (30 atoms, 72 k-points) on 16 vCPUs (AMD EPYC), summing to 20 min.", "r²SCAN DFPT permittivity and Born charges with their ground state (15 atoms, 4×4×4 k-mesh, further k-points of its own for the field's response): 18 s on 16 vCPUs (AMD EPYC).", "phonopy, phonon spectrum and thermal properties from given force constants (15 atoms): 5 s on 4 vCPUs (AMD EPYC).", "phonopy, phonon density of states from given force constants (15 atoms): 3 s on 4 vCPUs (AMD EPYC).", "phonopy, phonon dispersion from given force constants (15 atoms): 2 s on 4 vCPUs (AMD EPYC).", "Together these used 5.6 vCPU-hours."]}}